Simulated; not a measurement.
{"formula": "La2FeCuN", "space_group": "P4/mmm", "property": "magnetic ground state among collinear orders", "method": {"name": "r²SCAN", "program": "dft", "known_error": "On metals of V to Ni other than oxides and halides in our tests, it told rightly whether a magnet has a net moment or is an antiferromagnet in 82 of 96, made strong magnets' net moments 14% too large on average, and gave moments to 13 of 22 that have no magnetic order. Its competing phases and elements may have used any of our builds. Put on one zero, their energies agreed within 0.13 meV per atom in nine of ten, but about one magnetic run in fifty ended in another state."}, "notes": ["The moments are spins alone, and a site's is that within a sphere whose radius is about 0.4 of its atom's shortest bond.", "Plain r²SCAN's moments in the antiferromagnetic metals that we tested were about right where the measured ones are large, but 1 to 2 μB too high where those are about 2 μB or less. Plain r²SCAN also gives moments, small or large, to many metals that have no magnetic order.", "r²SCAN puts the magnetic metals Cr, Fe and Co too low in energy beside many of their compounds, so this crystal's energy above the hull may be too high."], "caution": "Some of these results are doubtful; see the notes after them.", "values": {"magnetic_order": "antiferromagnetic", "kind_of_order_is_decided_in_this_method": true, "net_moment_μB_per_formula_unit": 0.0, "site_moments_μB": {"Fe": [2.14, -2.14], "Cu": [0.06, -0.06]}, "list_of_orders": [{"order": "the ground state's order (spins opposed in all of the Fe–Fe pairs at 3.73 Å, none at 5.22 Å and none at 7.39 Å)", "energy_meV_per_magnetic_atom": -230}, {"order": "spins opposed in all of the Fe–Fe pairs at 3.73 Å, 1/4 at 5.22 Å and half at 7.39 Å", "energy_meV_per_magnetic_atom": -215}, {"order": "spins opposed in all of the Fe–Fe pairs at 3.73 Å, half at 5.22 Å and half at 7.39 Å", "energy_meV_per_magnetic_atom": -195}, {"order": "spins opposed in all of the Fe–Fe pairs at 3.73 Å, half at 5.22 Å and all at 7.39 Å", "energy_meV_per_magnetic_atom": -187}, {"order": "parallel spins", "energy_meV_per_magnetic_atom": 0}]}, "structure": {"cell": {"a": 5.254, "c": 3.655}, "sites": [["La", "2e", 0, 0.5, 0.5], ["Fe", "1a", 0, 0, 0], ["Cu", "1c", 0.5, 0.5, 0], ["N", "1b", 0, 0, 0.5]], "relaxed_in": "r²SCAN", "starting_structure": "a calculated one from the Alexandria database"}, "ground_state": {"method": "r²SCAN", "program": "dft", "energy_above_hull_meV_per_atom": 99}, "notes_on_the_results": {"notes": ["By their coarse meshes of k-points, the list's energies can be several meV off.", "Spins are opposed in all of the Fe–Fe pairs at 3.66 Å and in none at 5.25 Å. The spins form alternating (001) layers, 3.7 Å apart. The pairs that N bridges at over 140° are Fe–N–Fe at 3.66 Å (180°), all opposed.", "This is the lowest state found from 15 collinear starts. The list's distances and energies, per Fe, are from rougher runs with fewer k-points, on the structure relaxed from parallel spins. With the two compared states relaxed and with the full k-points, this state lies 258 meV per Fe below parallel spins. The list leaves out further states, from −183 up."]}}